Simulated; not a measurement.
{"formula": "Rb2CuVS4", "space_group": "Fddd", "property": "an insulator's band gap by Slater's half-occupation idea, a semilocal stand-in for GW", "method": {"name": "the DFT-1/2 method, starting from the crystal as relaxed in r²SCAN+rVV10", "program": "VASP 6.6.1; Quantum ESPRESSO 7.5 for the free atoms' tabulated potentials", "run_in": "PBEsol-1/2", "in_general": "Ferreira, Marques and Teles's method (2008) adds to PBEsol the change in an atom's potential on losing half an electron, cut off to give the widest gap. It is self-consistent, without spin–orbit coupling. Against Tran and Blaha's measured gaps (2017), ours average 0.3 eV too wide for 32 semiconductors (at worst 1.0), and too narrow for five wide-gap oxides (0.5), seven wide-gap halides (1.0), and copper(I) oxide and halides (0.9). Quantum ESPRESSO's atomic code gives that change in the potential, and VASP the levels. Our own scripts trim the change, add it to the PAW data, choose the shells and radii, and find the band edges.", "caveats": ["The compounds of copper(I) that we compared with measurement have much Cu d at the top too. On average the gaps of three halides and an oxide came out 0.9 eV too narrow, and those of six chalcopyrites with S, Se or Te 0.3 eV.", "Its base functional and its rule for d shells were kept here partly because the alternatives overshot measured gaps further, and this crystal may have been among those compared."]}, "values": {"band_gap_in_PBEsol-1/2_in_eV": 1.81, "excess_of_the_least_direct_gap_over_the_band_gap_in_PBEsol-1/2_in_eV": 0.17}, "structure": {"origin_choice": 2, "cell": {"a": 5.405, "b": 13.221, "c": 23.186}, "sites": [["Rb", "16g", 0.125, 0.125, 0.4462], ["Cu", "8a", 0.125, 0.125, 0.125], ["V", "8b", 0.125, 0.125, 0.625], ["S", "32h", 0.1073, 0.2801, 0.9286]], "relaxed_in": "r²SCAN+rVV10", "starting_structure": "a measured one from the Crystallography Open Database"}, "notes_on_the_results": {"notes": ["Band gap in PBEsol-1/2, by VASP, on the structure that r²SCAN+rVV10 gave: 1.81 eV, indirect, from a point near k = (0.51, 0, 0.03) to Γ. The least direct gap is 1.98 eV, at a point near k = (0.48, 0, 0.13). Here k is in the reciprocal axes of the conventional cell.", "In plain PBEsol, the valence top's projection on the atoms' orbitals is 56% S p and 40% Cu d. Half an electron was taken from each of S 3p and Cu 3d.", "The radii were scanned on a coarser k-mesh, where plain PBEsol gives a gap of 1.24 eV. With S 3p's potential cut off at 1.53, 1.79 and 2.10 Å, the gap is 1.75, 1.80 and 1.74 eV, against 1.49 without it, so 1.78 Å was taken, at the peak of a curve through those. With Cu 3d's potential cut off at 1.58, 1.85 and 2.17 Å, the gap is 1.77, 1.81 and 1.77 eV, against 1.44 without it, so 1.85 Å was taken.", "With the correction, the projection is 57% S p and 40% Cu d at the valence top, and 80% V d and 10% S p at the conduction bottom. The compounds of copper(I) that we compared with measurement have much Cu d at the top too. On average the gaps of three halides and an oxide came out 0.9 eV too narrow, and those of six chalcopyrites with S, Se or Te 0.3 eV.", "Band gap in r²SCAN+rVV10 itself, by our DFT code in the ground state: 1.45 eV, indirect, from a point near k = (0.51, 0, 0.26) to a point near k = (0, 0, 0.5)."]}, "run_times": {"this_calculation": ["VASP, PBEsol-1/2 ground state and band-edge search, with the coarser runs that choose the correction (16 atoms, 20 k-points): 19 min on 16 vCPUs (AMD EPYC)."]}}